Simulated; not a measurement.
{"formula": "KTl2CdCl5", "space_group": "Immm", "property": "band gap", "method": {"name": "HSE06, without phonons or spin–orbit coupling, but for the values that name the coupling", "program": "dft"}, "notes": ["HSE06's band edges were sought on its k-mesh, at points where the ground state's bands lie at or near their edges, and where its own levels pointed to a narrower gap. So a place that symmetry doesn't fix is usually taken from those bands, and is only rough.", "The change that spin–orbit coupling makes to the gap is from HSE06 made self-consistent with it.", "In our tests on five halides of Tl or Pb, HSE06's gap with the coupling was 0.4 to 1.0 eV narrower than the measured one.", "Coordinates of k are in the reciprocal axes of the conventional cell."], "structure": {"cell": {"a": 5.019, "b": 7.239, "c": 15.16}, "sites": [["K", "2a", 0, 0, 0], ["Tl", "4j", 0.5, 0, 0.2931], ["Cd", "2c", 0.5, 0.5, 0], ["Cl", "2d", 0.5, 0, 0.5], ["Cl", "8l", 0, 0.2536, 0.3762]], "relaxed_in": "r²SCAN+rVV10", "starting_structure": "a calculated one from the Alexandria database"}, "values": {"band_gap_eV": 4.05, "gap_type": "indirect", "valence_top_at": "near k = (0, 0.29, 1)", "conduction_bottom_at": "zone-boundary point k = (0, 0, 1)", "least_direct_gap_eV": 4.17, "least_direct_gap_at": "zone-boundary point k = (0, 0, 1)", "band_gap_with_spin_orbit_eV": 3.92, "least_direct_gap_with_spin_orbit_eV": 4.04}, "ground_state": {"method": "r²SCAN+rVV10", "program": "dft", "energy_above_hull_meV_per_atom": 69, "band_gap_eV": 3.48, "band_gap_with_spin_orbit_eV": 3.35, "magnetic_order": "none"}, "notes_on_the_results": {"notes": ["At their nearest, the two edges' k-points lie 0.25 Å⁻¹ apart."], "on_the_method": {"known_error": "In our tests on ten ionic halides to which it gave 4 to 6 eV, HSE06 was 1.1 to 2.6 eV narrower than the measured band gap."}}, "run_times": {"this_property": ["HSE06 single point with band energies, 2 runs (9 atoms): 10 s (16 k-points, bands at 1 k-point) and 15 s (32 k-points, bands at 4 k-points) on 16 vCPUs (Intel Xeon).", "HSE06+SOC single point with band energies (9 atoms, 16 k-points, bands at 1 k-point): 52 s on 16 vCPUs (Intel Xeon).", "Together these used 21 vCPU-minutes."]}}